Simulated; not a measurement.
{"material": "amorphous Si₃₅Al₂₃Sc₂₃Y₁₉ oxynitride with 7% N", "family": "silicate, aluminate and oxynitride glasses", "design": {"Al": 23, "Mg": 0, "Sr": 0, "La": 0, "Y": 19, "Sc": 23, "Ta": 0, "Ti": 0, "nitrogen": 7}, "nominal_atomic_percent": {"Si": 13.37, "Al": 8.78, "Sc": 8.78, "Y": 7.26, "O": 57.48, "N": 4.33}, "method": "A learned potential (a NEP fitted to r²SCAN) cooled 16 melts of about 399 atoms from 3655 K at 7 K/ps in LAMMPS. Anions were kept from pairing in the melts, and any percentage of N in the name is of the anions. The densities and neighbours are the potential's, at 300 K, over the 16 that stayed amorphous. The mean coordination counts the anions around a cation, which lie within 2.4 Å of Al, 2.75 Å of Sc, 2.1 Å of Si and 3 Å of Y, or 0.1 Å more for nitrogen. The neighbours are counted in the same way. The rest are means over small cells, which the potential quenched faster. r²SCAN in the DFT code relaxed the atoms without spin, in a cell whose volume the potential had set, and HSE06 was run on the result. A gap lies between a cell's highest filled and lowest empty levels at Γ, so tail and defect states count. The formation energy is from the elements' crystals and O₂ and N₂ molecules, with no correction. The quench is many orders of magnitude faster than any real melt's, and the glass has no hydrogen or pores, so a deposited film may be denser or lighter. This composition may crystallise, unmix or lose nitrogen when it is really melted.", "check_against_measurements": {"summary": "This method's density was compared with 56 measurements on bulk silicate, aluminate and oxynitride glasses, of which 23 were new after the potential's last refit. It was 4% low on average and 11% low at worst, in the only glass with Ta, and a change between two glasses was off by 3.7% (root mean square). Only one glass had Ti, and every one with nitrogen also had Mg, Sr, Sc, Y or La. The number density is the same quantity over the known mean mass, so it has the same errors. No deposited film was compared, and nor was any gap, formation energy or coordination number.", "properties": {"density": {"bar": "met", "least_change_taken_as_resolved": "8%"}, "number density": {"bar": "met", "least_change_taken_as_resolved": "8%"}}}, "density_g_per_cm3": {"mean": 3.437, "standard_error": 0.009}, "atoms_per_nm3": {"mean": 78.607, "standard_error": 0.185}, "mean_coordination": {"mean": 5.007, "standard_error": 0.014}, "formation_energy_ev_per_atom": {"mean": -3.17, "standard_error": 0.009}, "r2scan_gap_ev": {"mean": 3.882, "standard_error": 0.113}, "hse06_gap_ev": {"mean": 5.0, "standard_error": 0.091}, "each_glass_density_g_per_cm3": [3.495, 3.362, 3.461, 3.437, 3.449, 3.421, 3.455, 3.457, 3.362, 3.427, 3.434, 3.455, 3.467, 3.446, 3.405, 3.455], "neighbours": {"Al": {"O": {"number": 3.984, "distance_angstrom": 1.806}, "N": {"number": 0.299, "distance_angstrom": 1.879}}, "Sc": {"O": {"number": 5.437, "distance_angstrom": 2.166}, "N": {"number": 0.34, "distance_angstrom": 2.242}}, "Si": {"O": {"number": 3.452, "distance_angstrom": 1.641}, "N": {"number": 0.557, "distance_angstrom": 1.711}}, "Y": {"O": {"number": 6.474, "distance_angstrom": 2.387}, "N": {"number": 0.31, "distance_angstrom": 2.501}}}, "small_cells": {"asked": 6, "relaxed": 6, "with_hse06": 6, "whose_relaxation_ended_early": 0, "with_crystalline_order": 0}, "run_times": ["a learned potential's quench at 7 K/ps in LAMMPS, 4 melts to a run, 4 runs (398 atoms): 4,810 to 4,931 s each on 4 vCPUs (AMD EPYC).", "a learned potential's quench of 6 small cells in LAMMPS (81 atoms): 224 s on 4 vCPUs (AMD EPYC).", "r²SCAN relaxation, 6 runs (79 to 81 atoms): 22 to 122 s each on 16 vCPUs (AMD EPYC, Intel Xeon).", "r²SCAN single point, 6 runs (79 to 81 atoms): 7 to 13 s each on 16 vCPUs (AMD EPYC, Intel Xeon).", "HSE06 single point, 6 runs (79 to 81 atoms): 15 to 28 s each on 16 vCPUs (AMD EPYC, Intel Xeon)."]}